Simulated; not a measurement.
{"formula": "C24H14O4", "space_group": "P-1", "property": "effective masses", "method": {"name": "r²SCAN+rVV10 without spin–orbit coupling or phonons, as the bare bands' conductivity masses, averaged over each edge's carriers at 300 K", "program": "The DFT code and BoltzTraP2 26.3.1"}, "notes": ["A carrier's mass is the harmonic mean over directions.", "The distance to the next band is the least at one k-point, among the states within 0.1 eV of the edge.", "A density-of-states mass gives the effective density of states at 300 K, and can lie under the conductivity mass where a band isn't parabolic.", "Coordinates of k are in the reciprocal axes of the conventional cell.", "The remaining notes are on the crystal's structure and ground state.", "In a crystal of molecules, the gap in r²SCAN+rVV10 was typically 35 to 45% narrower than by G₀W₀ in our tests."], "values": {"electron_mass_mₑ": 4.2, "electron_masses_by_direction_mₑ": {"at 6° from [110]": 1.9, "at 2° from [1−10]": 8.5, "at 2° from the normal to the ab plane": 12}, "electron_density_of_states_mass_mₑ": 6.0, "effective_density_of_conduction_states_at_300_K_per_cm3": 3.7e+20, "conduction_bottom_at": "near k = (0.06, 0.41, −0.39)", "distance_to_the_next_conduction_band_eV": 0.21, "hole_mass_mₑ": 10, "hole_masses_by_direction_mₑ": {"at 4° from [110]": 5.3, "at 17° from [1−10]": 15, "at 15° from the normal to the ab plane": 32}, "hole_density_of_states_mass_mₑ": 7.7, "effective_density_of_valence_states_at_300_K_per_cm3": 5.4e+20, "valence_top_at": "Γ", "distance_to_the_next_valence_band_eV": 0.24}, "structure": {"cell": {"a": 7.331, "b": 7.802, "c": 8.336, "alpha": 82.92, "beta": 76.87, "gamma": 59.92}, "sites": [["C", "2i", 0.0502, 0.3172, 0.446], ["C", "2i", 0.1398, 0.515, 0.5815], ["C", "2i", 0.1881, 0.3322, 0.5264], ["C", "2i", 0.2144, 0.6417, 0.1239], ["C", "2i", 0.224, 0.7971, 0.1798], ["C", "2i", 0.2401, 0.477, 0.8634], ["C", "2i", 0.2399, 0.6267, 0.9551], ["C", "2i", 0.2619, 0.9318, 0.0696], ["C", "2i", 0.2729, 0.7638, 0.8458], ["C", "2i", 0.2842, 0.5248, 0.678], ["C", "2i", 0.2862, 0.9174, 0.9009], ["C", "2i", 0.2839, 0.7208, 0.6762], ["H", "2i", 0.0914, 0.1725, 0.407], ["H", "2i", 0.1861, 0.5366, 0.2086], ["H", "2i", 0.2021, 0.8148, 0.311], ["H", "2i", 0.2702, 0.0512, 0.1158], ["H", "2i", 0.335, 0.2002, 0.5463], ["H", "2i", 0.3096, 0.0249, 0.8167], ["H", "2i", 0.451, 0.4111, 0.6315], ["O", "2i", 0.2171, 0.3371, 0.9199], ["O", "2i", 0.2913, 0.8236, 0.555]], "relaxed_in": "r²SCAN+rVV10", "starting_structure": "a measured one from the Crystallography Open Database"}, "ground_state": {"method": "r²SCAN+rVV10", "program": "dft", "energy_above_hull_meV_per_atom": 229, "magnetic_order": "none"}, "notes_on_the_results": {"notes": ["The remaining notes are on the crystal's structure and ground state.", "Its volume ends 7% smaller than in the measured structure from which it began. The calculation leaves out thermal and zero-point expansion."], "on_the_method": {"known_error": "We have no test on crystals of molecules or on bands as narrow as its electrons' and holes', whose masses depend strongly on the functional, and whose real carriers often hop as small polarons."}}, "run_times": {"this_property": ["r²SCAN+rVV10 single point with band energies, 6 runs (42 atoms, 36 k-points): from 7 s (bands at 1 k-point) to 40 s (bands at 320 k-points) on 16 vCPUs, summing to 2.1 min.", "BoltzTraP2, band interpolation and Boltzmann transport (42 atoms, 4 bands, 343 irreducible k-points): 5 s on 4 vCPUs (Intel Xeon).", "Together these used 34 vCPU-minutes."]}}